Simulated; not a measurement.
{"property": "binding energies and charge levels of a defect pair", "host": "α-quartz SiO₂", "formula": "SiO2", "space_group": "P3_221", "defect": "C on a site of Si next to a vacancy of Si", "symbol": "C_Si–v_Si", "method": "The defects' values and the gaps are calculated by DFT, and not measured. The main ones are the hybrid HSE06's, with PBE0's and r²SCAN's beside them where those were obtained. The program is the DFT code, a plane-wave PAW code, at 420 eV, with one mean-value k-point in each supercell. In every functional the cell is held at r²SCAN's lattice, and the host's sites and the distances between them are r²SCAN's. At each charge r²SCAN relaxed many starts in the small cell (sites, bonds made or broken, spins and random moves), and the best of those in the main cell. HSE06 then relaxed the best few at the charges that might be stable, with further starts where a carrier might settle on one atom. PBE0, whose gap is wider, relaxed HSE06's lowest states again. Charged cells have Kumagai and Oba's correction (Phys. Rev. B 89, 195205), by our own code, with the static permittivity. Band edges are the perfect crystal's in the same functional, a hybrid's from a coarse mesh plus r²SCAN's change to a fine one, and they aren't shifted to the measured gap. As a check of the size, r²SCAN's lowest structures were relaxed again in the large cell. There is no spin–orbit coupling, dispersion term or vibrational energy. Each run's spin is collinear and fixed. Open shells with no net spin were tried only on dangling bonds in a covalent crystal, or where some moments had turned over by themselves. Holes on separate anions were mostly tried only with parallel spins, so their net spin is undecided.", "known_error": "Against 60 measured levels of pairs, most of them in Si and none a deep one in an oxide, this method's HSE06 missed by 0.09 eV on average and by at most 0.42, so close levels or spins may be in the wrong order, and 14 of the 60 came out metastable or at or beyond a band's edge. Against 18 measured binding energies HSE06 missed by 0.21 eV on average and by at most 0.74, nearly always binding too strongly. Other functionals' values weren't checked against measurements. Levels in wide-gap oxides and nitrides are probably less sure, since they move with the share of exact exchange. The large cell moved about 95% of r²SCAN's levels and bindings by 0.09 eV or less, though it tends to move a layered host's further. Searching 61 defects again, with three times the random moves, found a lower state in HSE06 for 5 of them, by 0.2 to 0.5 eV, and at 7 of 183 stable charges.", "definitions": "The two parts are nearest neighbours of their kinds of site, except where an atom has left its site and joins them, and an interstitial lies beside its partner or on an atom beside it. A binding energy is the separate parts' energy less the pair's, so it's positive where they attract. At a fixed charge the parts share it in the cheapest way that their counted states allow, which may leave a hole (h⁺) or an electron (e⁻) to the crystal. At a given Fermi level each has its own stable charge, and electrons come and go at that level. A neutral defect is the lowest of its neutral state and its charged ones with their carriers given to the crystal, at the band's edge or self-trapped. Each charge has the lowest sites, shape and spin that were found for it, so a level may join states on unlike sites. Levels are thermodynamic. Stable charges, structures and unlabelled values are HSE06's. A level at or just beyond an edge is of a localised state, and may lie inside the real gap, above all where HSE06's is too narrow. Another functional's values are for the same charges, from its own valence band, and may lie outside its own gap. They're left out where no such state was obtained in it, or its lowest isn't counted. A state isn't counted if a carrier has over 30% of its weight spread on the far half of the atoms, so shallow, hydrogen-like levels are missing, and such a donor or acceptor shows as charged across the gap. Nor is one in which the host breaks down at an extreme charge, by joining its anions with more holes than the parts bring or by further atoms leaving their sites, though most that have a milder charge's shape do count, as do most pairs with v_O at +2. Such states weren't searched in full. A state's energy is its cell's less the perfect cell's, with its electrons exchanged at the valence band's top and no reservoir for its atoms. Its nearest atoms are in Å from its middle. An atom's moment is the spin in its share of the cell, which can be a neighbour's dangling bond's. A small v is a vacancy.", "notes_with_values_in_HSE06_unless_they_name_another_method": ["Some of these results are doubtful; see the notes after them."], "band_gap_eV": {"HSE06": 7.78, "PBE0": 8.55, "r2SCAN": 6.6}, "binding_energies": {"at_fixed_charge": [{"reaction": "C_Si(0) + v_Si(0) → C_Si–v_Si(0)", "binding_eV": {"HSE06": 0.67, "PBE0": 0.67, "r2SCAN": 0.72}}, {"reaction": "C_Si(0) + v_Si(-1) → C_Si–v_Si(-1)", "binding_eV": {"HSE06": 1.07, "PBE0": 1.07, "r2SCAN": 1.07}}, {"reaction": "C_Si(0) + v_Si(-2) → C_Si–v_Si(-2)", "binding_eV": {"HSE06": 1.24, "PBE0": 1.24, "r2SCAN": 1.33}}, {"reaction": "C_Si(0) + v_Si(-3) → C_Si–v_Si(-3)", "binding_eV": {"HSE06": 1.07, "PBE0": 1.07, "r2SCAN": 1.16, "r2SCAN_in_the_large_cell": 1.1}}, {"reaction": "C_Si(0) + v_Si(-4) → C_Si–v_Si(-4)", "binding_eV": {"HSE06": 0.92, "PBE0": 0.92, "r2SCAN": 1.08, "r2SCAN_in_the_large_cell": 0.74}}], "by_fermi_level_in_HSE06": [{"fermi_level": "the valence band's top", "reaction": "C_Si(+1) + v_Si(0) + e⁻ → C_Si–v_Si(0)", "doubt": "Undecided, since in HSE06 it would move by +1.0 eV with the rearranged states that aren't counted.", "binding_eV": {"HSE06": -0.14}}, {"fermi_level": "mid-gap", "reaction": "C_Si(0) + v_Si(0) → C_Si–v_Si(0)", "binding_eV": {"HSE06": 0.67}}, {"fermi_level": "the conduction band's bottom", "reaction": "C_Si(-2) + v_Si(-4) → C_Si–v_Si(-4) + 2 e⁻", "doubt": "Undecided, since in HSE06 it would move by -0.5 eV with the rearranged states that aren't counted.", "binding_eV": {"HSE06": 0.59}}], "between_neutral_defects_in_HSE06": {"binding_eV": {"HSE06": 0.67}, "with_their_carriers_in_the_crystal": []}}, "stable_charges_in_HSE06": [0, -1, -2, -3, -4], "charge_transition_levels": [{"transition": "(0/-1)", "above_valence_band_eV": {"HSE06": 3.93, "PBE0": 4.32, "r2SCAN": 2.94}, "below_conduction_band_in_HSE06_eV": 3.85}, {"transition": "(-1/-2)", "above_valence_band_eV": {"HSE06": 4.02, "PBE0": 4.42, "r2SCAN": 3.1}, "below_conduction_band_in_HSE06_eV": 3.76}, {"transition": "(-2/-3)", "above_valence_band_eV": {"HSE06": 5.57, "PBE0": 5.96, "r2SCAN": 4.41}, "below_conduction_band_in_HSE06_eV": 2.22}, {"transition": "(-3/-4)", "above_valence_band_eV": {"HSE06": 5.58, "PBE0": 5.97, "r2SCAN": 4.79, "r2SCAN_in_the_large_cell": 4.72}, "below_conduction_band_in_HSE06_eV": 2.2}], "parts_alone": {"C_Si": {"stable_charges_in_HSE06": [1, 0, -2], "charge_transition_levels": [{"transition": "(+1/0)", "above_valence_band_eV": {"HSE06": 0.8, "PBE0": 1.2, "r2SCAN": 0.06, "r2SCAN_in_the_large_cell": 0.04}, "below_conduction_band_in_HSE06_eV": 6.98}, {"transition": "(0/-2)", "above_valence_band_eV": {"HSE06": 7.62, "PBE0": 8.01, "r2SCAN": 6.61, "r2SCAN_in_the_large_cell": 6.65}, "below_conduction_band_in_HSE06_eV": 0.16}], "levels_of_metastable_charges_between": [{"transition": "(-1/-2)", "above_valence_band_eV": {"HSE06": 7.36, "PBE0": 7.76, "r2SCAN": 6.46, "r2SCAN_in_the_large_cell": 6.46}, "below_conduction_band_in_HSE06_eV": 0.42}]}, "v_Si": {"stable_charges_in_HSE06": [0, -2, -3, -4], "charge_transition_levels": [{"transition": "(0/-2)", "above_valence_band_eV": {"HSE06": 4.26, "PBE0": 4.66, "r2SCAN": 3.32}, "below_conduction_band_in_HSE06_eV": 3.52}, {"transition": "(-2/-3)", "above_valence_band_eV": {"HSE06": 5.4, "PBE0": 5.79, "r2SCAN": 4.24, "r2SCAN_in_the_large_cell": 4.29}, "below_conduction_band_in_HSE06_eV": 2.39}, {"transition": "(-3/-4)", "above_valence_band_eV": {"HSE06": 5.43, "PBE0": 5.83, "r2SCAN": 4.71, "r2SCAN_in_the_large_cell": 4.36}, "below_conduction_band_in_HSE06_eV": 2.35}], "levels_of_metastable_charges_between": [{"transition": "(0/-1)", "above_valence_band_eV": {"HSE06": 4.34, "PBE0": 4.73, "r2SCAN": 3.29}, "below_conduction_band_in_HSE06_eV": 3.44}, {"transition": "(-1/-2)", "above_valence_band_eV": {"HSE06": 4.19, "PBE0": 4.59, "r2SCAN": 3.35, "r2SCAN_in_the_large_cell": 3.59}, "below_conduction_band_in_HSE06_eV": 3.59}]}}, "states": [{"method": "HSE06", "charge": 0, "stable_for_fermi_levels_eV": [0.0, 3.93], "net_spin_μB": 0, "structure": "One O lies between the sites, with 2 O at 1.39 to 1.44 Å. One O lies between the sites, with 2 Si at 1.69 to 1.70 Å. One C lies 0.39 Å from a 4-fold site of Si, with 4 O at 1.35 to 1.45 Å. A 2-fold site of O is empty, 2.95 Å from the O, 1.71 Å from the O and 4.20 Å from the C. A 4-fold site of Si is empty, 1.56 Å from the O, 1.62 Å from the O and 3.19 Å from the C. A 2-fold site of O is empty, 2.62 Å from the O, 1.29 Å from the O and 4.25 Å from the C.", "energy_eV": {"HSE06": 1042.472}, "of_which_Kumagai_Oba_correction_eV": 0, "nearest_atoms": ["O -0.89 1.18 0.19", "O 1.53 -0.69 -0.44", "C -2.50 0.17 1.56", "Si 2.41 -0.51 0.99", "O -3.36 0.61 0.61", "O -2.48 1.05 2.62", "O -2.74 -1.12 2.00", "O -1.20 0.05 0.94", "O -1.05 0.84 -1.20", "Si 1.55 -1.84 -1.68", "O 2.52 0.87 1.93", "O 0.30 -2.61 -2.51", "Si 0.05 -3.82 -3.63", "O -2.45 1.22 -3.28", "O -0.40 -5.19 -2.90"], "next_state_found": {"method": "HSE06", "higher_by_eV": {"HSE06": 0.13}, "net_spin_μB": 0, "structure": "One O lies between the sites, with 2 Si at 1.68 to 1.69 Å. One O lies between the sites, with 2 O at 1.41 to 1.43 Å. One C lies on a 4-fold site of Si, with 4 O at 1.36 to 1.45 Å. One O lies 0.75 Å from a 2-fold site of O, with 2 Si at 1.66 to 1.69 Å. One Si lies 0.83 Å from a 4-fold site of Si, with 4 O at 1.59 to 1.69 Å. A 2-fold site of O is empty, 1.20 Å from the O, 3.11 Å from the O and 4.36 Å from the C. A 4-fold site of Si is empty, 1.61 Å from the O, 1.52 Å from the O and 3.20 Å from the C. A 2-fold site of O is empty, 1.83 Å from the O, 2.05 Å from the O and 3.59 Å from the C."}}, {"method": "HSE06", "charge": -1, "stable_for_fermi_levels_eV": [3.93, 4.02], "net_spin_μB": 1, "structure": "One O lies between the sites, with 1 O at 1.28 Å. One O lies between the sites, with 2 Si at 1.63 to 1.66 Å. One O lies between the sites, with 2 Si at 1.62 to 1.87 Å. One C lies 0.45 Å from a 4-fold site of Si, with 4 O at 1.35 to 1.51 Å. One O lies between the sites, with 2 Si at 1.62 to 1.63 Å. A 2-fold site of O is empty, 3.03 Å from the O, 1.49 Å from the O and 1.76 Å from the O. A 2-fold site of O is empty, 3.59 Å from the O, 3.83 Å from the O and 1.24 Å from the O. A 4-fold site of Si is empty, 2.20 Å from the O, 2.93 Å from the O and 1.67 Å from the O. A 2-fold site of O is empty, 6.63 Å from the O, 3.63 Å from the O and 6.40 Å from the O. A 2-fold site of O is empty, 4.84 Å from the O, 1.20 Å from the O and 3.90 Å from the O. Of the host's other atoms, these have drawn together: Si–O from 3.53 to 1.76 Å. Its largest moments, in μB, are 0.64 on O and 0.34 on O.", "energy_eV": {"HSE06": 1046.403}, "of_which_Kumagai_Oba_correction_eV": 0.421, "nearest_atoms": ["O 0.89 -1.45 2.45", "O -0.36 0.62 -0.44", "O 1.25 -1.61 -1.35", "C -1.41 -1.69 2.35", "O -1.43 3.15 -0.98", "Si 2.39 -3.06 -1.05", "Si -0.93 2.04 0.11", "O -0.05 -1.92 1.73", "O -2.14 -1.25 1.31", "O -1.32 -0.78 3.34", "O -1.76 -2.94 2.76", "Si 0.41 -0.25 -1.63", "Si -2.36 4.35 -1.54", "O 2.84 -2.17 0.41", "O 1.41 -4.16 -2.06", "O -3.01 5.34 -0.44", "O 3.56 -2.75 -2.16", "O 4.07 -0.27 -2.60", "Si 1.28 -5.45 -3.03", "O 3.28 5.93 -2.28"], "next_state_found": {"method": "HSE06", "higher_by_eV": {"HSE06": 0.29}, "net_spin_μB": 1, "structure": "One O lies between the sites, with 2 Si at 1.67 to 1.68 Å. One C lies on a 4-fold site of Si, with 4 O at 1.22 to 1.50 Å. One O lies 0.72 Å from a 2-fold site of O, with 1 O at 1.32 Å and 1 Si at 1.69 Å. A 2-fold site of O is empty, 1.67 Å from the O, 4.14 Å from the C and 2.21 Å from the O. A 4-fold site of Si is empty, 1.61 Å from the O, 3.13 Å from the C and 1.68 Å from the O. A 2-fold site of O is empty, 1.33 Å from the O, 4.14 Å from the C and 2.91 Å from the O. Of the host's other atoms, these have drawn apart: O–Si from 1.62 to 2.42 Å. Its largest moments, in μB, are 0.72 on O and 0.26 on O."}}, {"method": "HSE06", "charge": -2, "stable_for_fermi_levels_eV": [4.02, 5.57], "net_spin_μB": 0, "structure": "One O lies between the sites, with 2 Si at 1.61 to 1.62 Å. One Si lies between the sites, with 4 O at 1.60 to 1.63 Å. One O lies between the sites, with 2 Si at 1.60 to 1.63 Å. One O lies between the sites, with 1 O at 1.44 Å and 1 Si at 1.68 Å. One O lies between the sites, with 2 Si at 1.58 to 1.81 Å. One C lies 0.76 Å from a 4-fold site of Si, with 3 O at 1.19 to 1.35 Å. One O lies between the sites, with 2 Si at 1.62 Å. A 4-fold site of Si is empty, 1.67 Å from the Si and 2.44 Å from the O. A 2-fold site of O is empty, 1.70 Å from the Si and 1.11 Å from the O. A 2-fold site of O is empty, 6.49 Å from the O, 2.69 Å from the Si and 1.59 Å from the O. A 2-fold site of O is empty, 1.73 Å from the O, 6.35 Å from the Si and 6.39 Å from the O. A 2-fold site of O is empty, 1.06 Å from the O. A 4-fold site of Si is empty, 5.69 Å from the O, 2.79 Å from the Si and 2.47 Å from the O. A 2-fold site of O is empty, 4.13 Å from the O, 4.19 Å from the Si and 3.90 Å from the O.", "energy_eV": {"HSE06": 1050.428}, "of_which_Kumagai_Oba_correction_eV": 1.627, "nearest_atoms": ["O 4.50 -0.57 1.30", "Si -2.37 -1.13 -2.38", "O -2.73 0.20 -1.56", "O -0.73 -0.53 1.26", "O -1.37 2.04 -0.03", "C 1.74 3.64 4.76", "O 1.91 -0.98 0.70", "O 2.80 3.71 5.30", "Si 3.41 -0.73 0.12", "O 0.93 4.68 4.62", "Si 0.79 -0.89 1.86", "O 1.30 2.55 4.10", "Si -2.26 1.74 -1.31", "O -1.79 -1.47 1.48", "Si 5.97 -0.88 1.91", "O -3.67 -2.08 -2.48", "O -1.88 -0.91 -3.90", "O -1.18 -1.84 -1.52", "Si -1.22 3.13 1.41", "O -5.21 3.36 0.78", "O -2.61 3.92 0.97"], "next_state_found": {"method": "HSE06", "higher_by_eV": {"HSE06": 0.2}, "net_spin_μB": 0, "structure": "One O lies between the sites, with 1 O at 1.46 Å and 1 Si at 1.75 Å. One C lies 0.64 Å from a 4-fold site of Si, with 3 O at 1.19 to 1.35 Å. A 4-fold site of Si is empty, 1.67 Å from the O and 3.18 Å from the C. A 2-fold site of O is empty, 1.13 Å from the O and 3.67 Å from the C. The two empty sites are 1.62 Å apart. Those two atoms are 3.80 Å apart. Of the host's other atoms, these have drawn together: O–Si from 3.53 to 1.79 Å."}}, {"method": "HSE06", "charge": -3, "stable_for_fermi_levels_eV": [5.57, 5.58], "net_spin_μB": 1, "structure": "One Si lies between the sites, with 4 O at 1.60 to 1.62 Å. One O lies between the sites, with 2 Si at 1.60 to 1.62 Å. One O lies between the sites, with 2 Si at 1.58 to 1.80 Å. One C lies 0.78 Å from a 4-fold site of Si, with 3 O at 1.20 to 1.34 Å. A 4-fold site of Si is empty, 1.62 Å from the Si, 2.39 Å from the O and 5.07 Å from the O. A 2-fold site of O is empty, 1.69 Å from the Si, 1.05 Å from the O and 3.65 Å from the O. A 2-fold site of O is empty, 2.73 Å from the Si, 1.63 Å from the O and 1.43 Å from the O. A 4-fold site of Si is empty, 2.83 Å from the Si, 2.53 Å from the O and 2.70 Å from the O. Its largest moments, in μB, are 0.60 on O and 0.34 on O.", "energy_eV": {"HSE06": 1055.993}, "of_which_Kumagai_Oba_correction_eV": 3.414, "nearest_atoms": ["Si 0.29 -1.13 -0.31", "O -0.04 0.23 0.47", "O 1.40 2.05 2.00", "C -2.89 -0.57 -3.97", "O -1.83 -0.49 -3.42", "O 2.72 -0.44 2.80", "O -3.70 0.46 -4.13", "O -3.31 -1.67 -4.61", "Si 0.49 1.74 0.75", "O -1.03 -2.05 -0.41", "O 1.47 -1.86 0.53", "O 0.78 -0.93 -1.84", "Si 1.56 3.09 3.45", "O 0.80 -1.40 3.55"], "next_state_found": {"method": "HSE06", "higher_by_eV": {"HSE06": 0.16}, "net_spin_μB": 1, "structure": "One O lies between the sites, with 2 Si at 1.60 to 1.79 Å. One C lies 0.60 Å from a 4-fold site of Si, with 3 O at 1.18 to 1.35 Å. A 2-fold site of O is empty, 1.02 Å from the O and 4.41 Å from the C. A 4-fold site of Si is empty, 1.69 Å from the O and 3.14 Å from the C. The two empty sites are 1.61 Å apart. Those two atoms are 4.54 Å apart. Its largest moments, in μB, are 0.89 on O."}}, {"method": "HSE06", "charge": -4, "stable_for_fermi_levels_eV": [5.58, 7.78], "net_spin_μB": 0, "structure": "One Si lies between the sites, with 4 O at 1.60 to 1.62 Å. One O lies between the sites, with 2 Si at 1.60 to 1.62 Å. One O lies between the sites, with 2 Si at 1.58 to 1.80 Å. One C lies 0.82 Å from a 4-fold site of Si, with 3 O at 1.20 to 1.34 Å. A 4-fold site of Si is empty, 1.64 Å from the Si, 2.37 Å from the O and 5.07 Å from the O. A 2-fold site of O is empty, 1.70 Å from the Si, 1.02 Å from the O and 3.65 Å from the O. A 2-fold site of O is empty, 2.71 Å from the Si, 1.66 Å from the O and 1.40 Å from the O. A 4-fold site of Si is empty, 2.81 Å from the Si, 2.56 Å from the O and 2.65 Å from the O.", "energy_eV": {"HSE06": 1061.577}, "of_which_Kumagai_Oba_correction_eV": 5.664, "nearest_atoms": ["Si 0.29 -1.12 -0.28", "O -0.07 0.26 0.45", "O 1.42 2.01 2.02", "C -2.86 -0.62 -4.00", "O -1.80 -0.56 -3.44", "O -3.63 0.44 -4.18", "O -3.30 -1.71 -4.65", "Si 0.50 1.74 0.77", "O 1.46 -1.81 0.58", "O -1.02 -2.06 -0.38", "O 0.78 -0.95 -1.82", "Si 1.58 3.08 3.47", "O 0.69 -1.37 3.57", "O 3.62 -0.54 2.29"], "next_state_found": {"method": "HSE06", "higher_by_eV": {"HSE06": 0.54}, "net_spin_μB": 0, "structure": "One Si lies between the sites, with 4 O at 1.60 to 1.62 Å. One O lies between the sites, with 1 C at 1.18 Å and 4 O at 2.24 to 2.89 Å. One C lies 0.65 Å from a 4-fold site of Si, with 3 O at 1.18 to 1.35 Å. A 4-fold site of Si is empty, 1.55 Å from the Si, 4.31 Å from the O and 3.25 Å from the C. A 2-fold site of O is empty, 2.84 Å from the Si, 1.01 Å from the O and 1.47 Å from the C. A 4-fold site of Si is empty, 2.95 Å from the Si, 2.50 Å from the O and 2.90 Å from the C."}}], "search": {"charges_tried": [-6, -5, -4, -3, -2, -1, 0, 1, 2], "r2SCAN_relaxations_in_the_small_cell": 458, "r2SCAN_relaxations_in_the_main_cell": 62, "HSE06_relaxations": 32}, "host_crystal": {"lattice": "relaxed in r²SCAN", "primitive_cell_Å": ["4.9208 0.0000 0.0000", "-2.4604 4.2615 0.0000", "0.0000 0.0000 5.4165"], "atoms_Å": ["Si 2.3079 0.0000 3.6110", "Si -1.1539 1.9987 1.8055", "Si 1.3064 2.2628 0.0000", "O -1.0889 3.1153 2.9720", "O 0.3069 1.7608 1.1665", "O 0.7820 3.6469 4.7775", "O 3.2424 0.6146 2.4444", "O 1.3715 1.1462 4.2499", "O 2.7673 2.5007 0.6389"], "static_permittivity_in_r2SCAN_xx_yy_zz": [4.4, 4.4, 4.6], "supercells": {"small": {"atoms": 72, "nearest_image_Å": 10.1}, "main": {"atoms": 144, "nearest_image_Å": 13, "matrix": [[-2, 1, 0], [-2, -3, 0], [2, 1, 2]], "k_point": [0.23, -0.23, -0.25]}, "large": {"atoms": 288, "nearest_image_Å": 16.9}}}, "notes_on_the_results": {"notes_with_values_in_HSE06_unless_they_name_another_method": ["C_Si–v_Si(0) moves, in r²SCAN, by -0.24 eV in the large cell, so its energy isn't converged with the size.", "C_Si–v_Si(-1) has more of the host's atoms off their sites than at -4, so its further carriers may be held by the rearranged host as much as by the defect.", "C_Si–v_Si(-2) has rearranged so that its parts' sites are far apart, against 3.06 Å for the nearest such sites, so its binding and levels aren't those of a plain pair on nearest sites. One on neighbouring sites was 0.20 eV higher.", "C_Si–v_Si(-2) has more of the host's atoms off their sites than at -4, so its further carriers may be held by the rearranged host as much as by the defect.", "C_Si–v_Si(-2) fits a point charge poorly, so its correction may be off by 0.2 eV, by a rough estimate.", "C_Si–v_Si(-3) has a charge correction of 3.4 eV, so its energy is less sure.", "C_Si–v_Si(-3) fits a point charge poorly, so its correction may be off by 0.3 eV, by a rough estimate.", "C_Si–v_Si(-4) has a charge correction of 5.7 eV, so its energy is less sure.", "C_Si–v_Si(-4) fits a point charge poorly, so its correction may be off by 0.5 eV, by a rough estimate.", "In r²SCAN, at some Fermi levels, the atoms of C_Si–v_Si are lower as another defect of charge +2, which isn't counted. There: One O lies 0.36 Å from a 4-fold site of Si, with 3 O at 1.44 to 1.49 Å. One C lies 0.69 Å from a 4-fold site of Si, with 3 O at 1.28 to 1.29 Å. A 2-fold site of O is empty, 1.91 Å from the O and 2.30 Å from the C. Those two atoms are 3.96 Å apart.", "C_Si–v_Si(+1) has a state in which atoms of the host have joined or left their sites, which isn't counted, whether the host or a guest holds the further holes. It would lie under the less positive charges for a Fermi level below 2.65 eV.", "C_Si–v_Si(+2) has a state in which atoms of the host have joined or left their sites, which isn't counted, whether the host or a guest holds the further holes. It would lie under the less positive charges for a Fermi level below 2.51 eV.", "C_Si(-2) has more electrons than such parts usually hold, near the conduction band, so some may be the host's own.", "C_Si(-2) has a state in which atoms of the host have left their sites, which isn't counted, whether the host or a guest holds the further electrons. It would lie under the more positive charges for a Fermi level above 7.39 eV. The state that is given lies 0.45 eV above it.", "C_Si(+2) has a state in which atoms of the host have joined or left their sites, which isn't counted, whether the host or a guest holds the further holes. It would lie under the less positive charges for a Fermi level below 0.59 eV.", "v_Si(-2) has more of the host's atoms off their sites than at -4, so its further carriers may be held by the rearranged host as much as by the defect.", "v_Si(-3) has a charge correction of 3.2 eV, so its energy is less sure.", "v_Si(-3) fits a point charge poorly, so its correction may be off by 0.3 eV, by a rough estimate.", "v_Si(-4) moves, in r²SCAN, by -0.25 eV in the large cell, so its energy isn't converged with the size.", "v_Si(-4) has a charge correction of 5.5 eV, so its energy is less sure.", "v_Si(-4) fits a point charge poorly, so its correction may be off by 0.4 eV, by a rough estimate.", "v_Si(+1) has a state in which atoms of the host have joined or left their sites to take the further holes, which isn't counted. It would lie under the less positive charges for a Fermi level below 1.34 eV.", "v_Si(+2) has a state in which atoms of the host have joined or left their sites to take the further holes, which isn't counted. It would lie under the less positive charges for a Fermi level below 1.71 eV."]}, "run_times": ["search of many r²SCAN relaxations, four at a time, in the small cell, 14 runs (71 to 72 atoms): 343 to 2,231 s each on 16 vCPUs (AMD EPYC, Intel Xeon).", "r²SCAN relaxation, in the main cell, 63 runs: 29 to 499 s each on 8 vCPUs (AMD EPYC, Intel Xeon).", "HSE06 band edges, in the primitive cell (9 atoms): 14 s on 32 vCPUs (AMD EPYC).", "r²SCAN band edges, in the primitive cell, 2 runs (9 atoms): 5 to 16 s each on 32 vCPUs (AMD EPYC).", "HSE06 relaxation, in the main cell, 33 runs: 5 to 24 s each on one H100.", "HSE06 relaxation, in the main cell, which ended unfinished: 24 s on one H100.", "r²SCAN relaxation, in the large cell: 27 s on 32 vCPUs (AMD EPYC).", "r²SCAN relaxation, in the large cell, 5 runs: 7 to 18 s each on one H100.", "PBE0 relaxation, in the main cell, 6 runs: 5 to 9 s each on one H100.", "PBE0 band edges, in the primitive cell (9 atoms): 12 s on 32 vCPUs (AMD EPYC)."]}